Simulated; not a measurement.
{"formula": "AsS2", "space_group": "P2_1", "property": "piezoelectric response", "method": {"name": "r²SCAN+rVV10, from the Berry phases and stresses of strained cells, the Born charges and the vibrations at Γ, at 0 K, with the response to a field in r²SCAN", "program": "our DFT code", "known_error": "In our tests of r²SCAN on three crystals like wurtzite, d₃₃ was 2 to 20% from the measured one, and a soft crystal's coefficients, or those whose electrons' and atoms' parts largely cancel, can be much further off."}, "notes": ["The coefficients are the independent ones of one domain, in Voigt's notation, with x along a and y in the plane of a and b. e is for a held strain, and d for a free crystal.", "The remaining notes are on the crystal's structure and ground state.", "The gap in r²SCAN+rVV10 is typically 20 to 30% too narrow, by our tests."], "caution": "The crystal's structure or ground state is in some doubt; see the notes after the results.", "values": {"largest_longitudinal_e_C_per_m2": 0.1, "largest_longitudinal_d_pC_per_N": 2.2, "largest_shear_d_pC_per_N": 3.2, "size_of_hydrostatic_d_pC_per_N": 1.8, "largest_longitudinal_g_mV_m_per_N": 33.8, "largest_thickness_coupling_k2_percent": 0.3, "largest_shear_thickness_coupling_k2_percent": 0.1, "largest_clamped_film_e31f_C_per_m2": 0.06, "largest_harvesting_figure_GPa": 0.0, "e_C_per_m2": {"e14": 0.01, "e16": 0.0, "e21": 0.03, "e22": -0.1, "e23": -0.03, "e25": -0.01, "e34": 0.03, "e36": 0.0}, "d_pC_per_N": {"d14": 0.8, "d16": -0.1, "d21": 1.6, "d22": -2.2, "d23": -1.1, "d25": 0.4, "d34": 2.4, "d36": -0.2}, "elastic_constants_GPa": {"C11": 36.0, "C12": 2.8, "C13": 13.0, "C22": 43.4, "C23": 6.1, "C33": 36.1, "C44": 11.8, "C55": 17.7, "C66": 7.1, "C15": -4.0, "C25": -1.0, "C35": 7.2, "C46": -1.3}}, "structure": {"cell": {"a": 7.154, "b": 10.007, "c": 7.923, "beta": 106.17}, "sites": [["As", "2a", 0.0354, 0, 0.3759], ["As", "2a", 0.1107, 0.5092, 0.1562], ["As", "2a", 0.2676, 0.2839, 0.9375], ["As", "2a", 0.4055, 0.2906, 0.4684], ["S", "2a", 0.051, 0.2848, 0.6595], ["S", "2a", 0.0532, 0.2877, 0.1117], ["S", "2a", 0.237, 0.9742, 0.6591], ["S", "2a", 0.2692, 0.0007, 0.2194], ["S", "2a", 0.3186, 0.5055, 0.9783], ["S", "2a", 0.3191, 0.5065, 0.4359], ["S", "2a", 0.3616, 0.7884, 0.6858], ["S", "2a", 0.3956, 0.8155, 0.2457]], "relaxed_in": "r²SCAN+rVV10", "starting_structure": "a calculated one from the Materials Project"}, "ground_state": {"method": "r²SCAN+rVV10", "program": "our DFT code", "energy_above_hull_meV_per_atom": 19, "magnetic_order": "none"}, "notes_on_the_results": {"notes": ["The longitudinal e is largest in size along b, at −0.10 C/m². Of that, −0.01 comes from the electrons with the atoms held, and −0.09 from the atoms' shifts, to which the vibration at 361 cm⁻¹ (77% S and 23% As, by kinetic energy) gives −0.12.", "A plate's most nearly longitudinal thickness vibration has a coupling k² of up to 0.3%, with the plate's normal along b. Along it, the static permittivity with the cell held is 7.4, and the stiffness against stretching is 43 GPa. A shear thickness vibration's k² is up to 0.1%, with the normal along (x, y, z) = (−0.70, −0.70, 0.15).", "In a film that its substrate holds in the plane, the transverse coefficient e₃₁,f, which is the charge on its faces for a stretch in the plane, is up to 0.06 C/m² in size, with the film's normal along (x, y, z) = (0.19, 0.52, 0.83). The harvesting figure e₃₁,f²/ε is under 0.1 GPa.", "In size, the largest longitudinal d is 2.2 pC/N, along b. The largest voltage coefficient g of a plate with electrodes on its faces, which is d over the free crystal's permittivity, both along its normal, is 33.8 mV m/N, along b. The largest shear coefficient of any cut is 3.2 pC/N in size, with the field along (x, y, z) = (0.00, 0.77, 0.64), and the shear in the plane normal to the field. The hydrostatic coefficient, which is the polarisation that an equal pressure on all sides gives, is 1.8 pC/N in size. For a field along the polar axis, in whichever sense gives the larger result, the least of the three principal strain coefficients is −1.6 pC/N.", "The remaining notes are on the crystal's structure and ground state.", "Only estimates put some other structures of this formula higher, so one may still be lower. They rest partly on a stored DFT result in ABINIT's r²SCAN, shifted by a fit to the scale of our DFT code's r²SCAN+rVV10, and partly on a structure that a learned potential relaxed, and DFT didn't."]}, "run_times": {"this_property": ["Our DFT code, r²SCAN+rVV10 finite-difference Γ-point phonons with their ground state (24 atoms, 40 k-points): 32 min on 16 vCPUs (AMD EPYC).", "Our DFT code, r²SCAN DFPT permittivity and Born charges with their ground state (24 atoms, 40 k-points, 192-point k-mesh for the field's response in a reduced basis): 9.3 min on 16 vCPUs (AMD EPYC).", "Our DFT code, r²SCAN+rVV10 single point with Berry-phase polarisation, 9 runs (24 atoms, 100 k-points): 72 s to 5.0 min each on 16 vCPUs, summing to 24 min.", "Together these used 18 vCPU-hours."]}}